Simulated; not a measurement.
{"formula": "Ag2AuAlF6", "space_group": "C2/m", "property": "relaxed structure and formation energy", "method": {"name": "r²SCAN", "program": "dft", "known_error": "On oxides and halides in our tests, it missed measured formation enthalpies by 0.07 eV per atom and volumes by 1% on average. Its competing phases and elements may have used any of our builds. Put on one zero, their energies agreed within 0.13 meV per atom in nine of ten, but about one magnetic run in fifty ended in another state."}, "notes": ["A learned potential took the relaxation's first steps, and DFT finished it. No distortion of lower symmetry was looked for, except any that an order of spins or orbitals brings, so the crystal may be unstable against one.", "The values with spin–orbit coupling rest on a further run, with no atom moved. All the others leave it out.", "The hull is built from a list of measured and predicted phases of these elements, in the same method. Most of those were relaxed by a learned potential and then loosely by DFT, which in a few left the potential's cell as it was.", "In our tests the cohesive energies of 22 transition metals missed by 0.4 eV per atom on average, and a compound carries its elements' errors in proportion.", "A label such as F1 counts that element's sites, in the structure's order.", "The formation energy is relative to fcc Ag, fcc Au, fcc Al and F₂ molecules.", "Our list of phases has no other structure of this formula, so none was compared.", "r²SCAN puts Cu's and Ag's filled d levels too high, so such a compound's gap is typically 1 to 2 eV too narrow, and can close."], "structure": {"cell": {"a": 6.937, "b": 8.334, "c": 5.043, "beta": 111.84}, "sites": [["Ag", "4g", 0, 0.1757, 0], ["Au", "2c", 0, 0, 0.5], ["Al", "2d", 0, 0.5, 0.5], ["F", "4i", 0.3141, 0, 0.6873], ["F", "8j", 0.149, 0.3477, 0.7383]], "relaxed_in": "r²SCAN", "before_relaxation": {"source": "a calculated one from the Alexandria database", "space_group": "C2/m", "cell": {"a": 7.09, "b": 8.614, "c": 5.154, "beta": 113.07}, "sites": [["Ag", "4g", 0, 0.173, 0], ["Au", "2c", 0, 0, 0.5], ["Al", "2d", 0, 0.5, 0.5], ["F", "4i", 0.3142, 0, 0.6789], ["F", "8j", 0.1474, 0.3503, 0.7426]]}}, "values": {"formation_energy_eV_per_atom": -2.165, "energy_above_hull_meV_per_atom": 47, "cohesive_energy_eV_per_atom": 3.97, "band_gap_eV": 1.8, "gap_is_direct": false, "least_direct_gap_eV": 1.87, "density_g_per_cm3": 6.79, "volume_Å3_per_atom": 13.53, "magnetic_order": "none", "formation_energy_with_spin_orbit_eV_per_atom": -2.16, "band_gap_with_spin_orbit_eV": 1.78, "least_direct_gap_with_spin_orbit_eV": 1.86, "dimensions_of_bonding": 3, "is_polar": false, "nearest_neighbours_Å": {"Al–F": 1.79, "Au–F": 2.03, "Ag–F": 2.31}, "neighbours": {"Ag": "4 F (2 at 2.31 and 2 at 2.42 Å), 2 Au at 2.92 Å and 1 Ag at 2.93 Å [AgF₄, with angles of 78, 108 and 170°]", "Au": "2 F at 2.03 Å (180° apart) and 4 Ag at 2.92 Å", "Al": "6 F (4 at 1.79 and 2 at 1.86 Å) [AlF₆ octahedron]", "F1": "1 Al at 1.86 Å and 1 Au at 2.03 Å (Al–F–Au 126°)", "F2": "1 Al at 1.79 Å and 2 Ag at 2.31 and 2.42 Å"}, "shortest_distances_of_other_pairs_Å": {"Au–Al": 3.47, "Ag–Al": 3.7}, "lowest_mixture_of_other_formulas": [{"formula": "Ag2AlF5", "space_group": "Immm", "share_of_atoms": 0.667, "formation_energy_eV_per_atom": -2.545, "structure_is_from": "Alexandria"}, {"formula": "AgAuF4", "space_group": "I4/mcm", "share_of_atoms": 0.2, "formation_energy_eV_per_atom": -1.29, "structure_is_from": "the Materials Project"}, {"formula": "AlF3", "space_group": "R-3c", "share_of_atoms": 0.067, "formation_energy_eV_per_atom": -3.87, "structure_is_from": "the Materials Project"}, {"formula": "Au", "share_of_atoms": 0.067}], "energy_above_that_mixture_meV_per_atom": 47}, "notes_on_the_results": {"notes": ["Through its 4 F, Ag shares edges with 2 Ag, and corners with 4 Al. Through its 6 F, Al shares corners with 8 Ag. That count leaves out Au.", "No moments survive from a start with parallel spins.", "The band gap is indirect, from a point near k = (0.18, 0, 0.15) to Γ. The least direct gap lies at Γ. Here k is in the reciprocal axes of the conventional cell."]}, "run_times": {"relaxation_and_ground_state": ["The learned potential PET-MAD, first guess at the structure, which DFT may not use (10 atoms): 24 s on 4 vCPUs (AMD EPYC).", "r²SCAN single point, 3 runs (10 atoms): from 6 s (45 k-points) to 13 s (288 k-points) on 4 vCPUs (AMD EPYC), summing to 31 s.", "r²SCAN relaxation (10 atoms, 80 k-points, 6 steps): 12 s on 4 vCPUs (AMD EPYC).", "r²SCAN single point with band energies, 2 runs (10 atoms, 80 k-points): 8 s (bands at 15 k-points) and 16 s (bands at 132 k-points) on 4 vCPUs (AMD EPYC).", "r²SCAN+SOC single point with band energies (10 atoms, 45 k-points, bands at 13 k-points): 8 s on 16 vCPUs (AMD EPYC).", "Together these used 8.2 vCPU-minutes."]}}